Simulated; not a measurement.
{"step": "a step that breaks Ge75–Ge81, O93–Hf137, O150–Hf197, Hf153–O198 and O216–H218 and forms Ge81–O216, Hf131–O198, Hf166–O173 and O181–H218, which the search gave in place of Hf–O + H₂O → Hf–OH + H–O", "site": "one of the stack's own Hf–O bonds", "place": "1.8 Å into the amorphous HfO₂ from interface 1, the upper (001) face of Ge under HfO₂", "stack": "HfO₂ on Ge(001)", "model": "The clean cell has 215 atoms and is 11.4 × 11.4 Å in the plane. It repeats 15 Å of Ge and 13 Å of amorphous HfO₂, with no vacuum. The cell is a periodic stack of 15 Å of Ge(001), at its own r²SCAN lattice in the plane, and 13 Å of amorphous HfO₂, of about 10.0 g/cm³. The channel's two faces have 24 Ge–O and 4 Ge–H bonds, and 2 Ge–Ge between their own atoms. The film has just enough oxygen to close every shell. The learned potentials NEP89 and PET-MAD melted the film and cooled it over about 160 ps, with restraints that kept the faces' chosen bonds, the layers and a small dipole, and kept it from crystallising. It was chosen from several such quenches for a clean gap and a weak field in the channel, in r²SCAN. r²SCAN made and undid 12 defects in it, to let it settle, and relaxed its atoms and its period. A real interface has many local structures, and this is only one model.", "method": "Plane-wave PAW DFT in our DFT code, with waves that fade out about a cutoff of 510 eV and end at 561, the one k-point (¼, ¼, ¼) and 0.01 eV of Gaussian smearing. A model of springs sketched routes for this step, with its possible partners and the sides from which they meet. PET-MAD and another learned potential followed those, and proposed 4 routes. The meta-GGA r²SCAN took a single point at each one's top, and relaxed the ends of each, with all atoms free in a fixed lattice. It ran a climbing-image nudged elastic band of five inner images on 2 of them, and the one with about the lowest top is given, with a preference for the named bonds and for low ends. The screened hybrid HSE06 then relaxed that route's ends and band again. The values in the double range-separated hybrid HISS are single points on HSE06's structures. The values in r²SCAN+rVV10 and the GGA RPBE are single points on r²SCAN's structures. The periodic images of each stage's fitted dipole are removed by this study's own model of layered dielectrics. Every functional's start, top and end were solved with a search for lower electronic states. This is one step at one site of one model, and another mechanism can be lower. The energies have no vibrations, tunnelling or temperature.", "known_errors": "Against 10 measured activation energies of H₂'s reaction with dangling bonds and of the H's loss, with zero-point terms, HSE06 was 0.35 eV off on average (16% of their size). That missed our marks, but beat predicting no change between like cases. The others' mean misses were: HISS 0.36 eV (17%), r²SCAN 0.39 eV (18%). At the Si and Ge of a channel, its barriers counted from H₂ in the gas were on average 0.33 eV too low (21%), and its energies to free an H atom 0.48 eV too high (18%). Some of the measured barriers count from H₂ dissolved in the oxide, which could move that first error by 0.1 eV (6%) either way. Those are all in Si, SiGe, SiC or SiO₂, and no other material's, passivant's or step's energy was checked. In 162 cases drawn at random, a wider search from another seed found a top over 0.1 eV lower in r²SCAN for 11, by up to 1.05 eV (65% of its barrier). In 124 cases, VASP's r²SCAN barrier on the same structures differed by 0.01 eV on average (0.9%).", "notes": ["The path was begun for the named step, so a more direct one between these ends can be much lower.", "In HSE06 and r²SCAN the step between the relaxed ends differs from its name, as Ge75–Ge81 also breaks, Ge81–O216 also forms, O181–H218 also forms and O93–H218 is parted at both ends.", "In HSE06 and r²SCAN no part of the molecule ends on the bond's own Hf137.", "In HSE06 and r²SCAN no part of the molecule ends on the bond's own O93.", "In HSE06 and r²SCAN the program warned that an end may lie above its minimum, which would make the barrier from it too low.", "In HSE06 the path dips at least 0.15 eV under its start on that side of the top, so the barrier from that dip is higher.", "In r²SCAN the path dips at least 0.08 eV under its start on that side of the top, so the barrier from that dip is higher.", "An H lies between its bonds at only one of HSE06's and r²SCAN's tops. So r²SCAN's zero-point terms may not suit the hybrids' barriers, and neither the hybrids' rates nor an isotope ratio is given."], "conventions": "The reaction energy is the end's less the start's. Each is this route's own local minimum, with the reactants or the products side by side, and their lowest form can lie well under it. Atoms keep their numbers in the clean stack, but for added ones and the site's own H, which follow those, and z runs across the layers. Each near atom is given in one periodic image, so a bond may cross the cell's edge. An IAO charge is an atom's charge in our DFT code's intrinsic atomic orbitals.", "bonds_in_HSE06": {"broken": ["Ge75–Ge81", "O93–Hf137", "O150–Hf197", "Hf153–O198", "O216–H218"], "formed": ["Ge81–O216", "Hf131–O198", "Hf166–O173", "O181–H218"]}, "barrier_eV": {"HSE06": 1.51, "HISS": 1.47, "r²SCAN": 1.53, "r²SCAN+rVV10": 1.56, "RPBE": 1.65}, "reverse_barrier_eV": {"HSE06": 2.4, "HISS": 2.41, "r²SCAN": 2.38, "r²SCAN+rVV10": 2.42, "RPBE": 2.37}, "reaction_energy_eV": {"HSE06": -0.89, "HISS": -0.94, "r²SCAN": -0.86, "r²SCAN+rVV10": -0.86, "RPBE": -0.72}, "eV over the neutral site alone and H₂O in the gas": {"start": {"HSE06": -0.4, "HISS": -0.53, "r²SCAN": -0.67, "r²SCAN+rVV10": -0.93, "RPBE": 0.23}, "top": {"HSE06": 1.11, "HISS": 0.94, "r²SCAN": 0.85, "r²SCAN+rVV10": 0.63, "RPBE": 1.87}, "end": {"HSE06": -1.29, "HISS": -1.47, "r²SCAN": -1.53, "r²SCAN+rVV10": -1.79, "RPBE": -0.5}}, "agreement_of_the_functionals": {"spread_of_the_barrier": "0.18 eV, or 12% of HSE06's barrier", "all_give_the_reaction_energy_one_sign": true}, "paths": {"HSE06": {"distance_along_it_angstrom": [0.0, 2.69, 4.64, 7.66, 9.99, 13.04, 15.58], "uncorrected_energy_eV": [0.0, -0.15, -0.11, 0.76, 1.52, -0.04, -0.85], "lengths_angstrom": {"Ge75–Ge81": [2.48, 2.5, 2.46, 2.45, 2.44, 2.48, 2.88], "Ge81–O216": [3.18, 2.91, 3.01, 3.62, 3.86, 3.36, 1.97], "O93–Hf137": [2.46, 3.25, 3.35, 2.37, 2.81, 3.64, 3.34], "O93–H218": [4.06, 4.17, 3.75, 2.57, 0.98, 1.9, 2.58], "Hf131–O198": [2.85, 2.31, 2.27, 2.27, 2.27, 2.29, 2.34], "Hf137–O216": [3.61, 3.78, 3.71, 3.16, 2.39, 3.41, 3.61], "O150–Hf197": [2.74, 2.99, 2.92, 2.86, 3.24, 3.44, 3.06], "Hf153–O198": [2.38, 2.97, 2.96, 3.0, 3.0, 3.08, 2.91], "Hf166–O173": [3.0, 2.61, 2.46, 2.8, 2.54, 2.37, 2.67], "O181–H218": [4.17, 4.37, 4.56, 2.42, 2.04, 0.96, 0.96], "O216–H218": [0.97, 0.96, 0.98, 0.97, 1.95, 4.38, 5.46]}}, "r²SCAN": {"distance_along_it_angstrom": [0.0, 2.31, 4.32, 6.99, 9.28, 12.59, 15.55], "uncorrected_energy_eV": [0.0, -0.06, -0.08, 0.61, 1.53, 0.55, -0.82], "lengths_angstrom": {"Ge75–Ge81": [2.48, 2.51, 2.49, 2.46, 2.44, 2.49, 2.83], "Ge81–O216": [3.17, 2.93, 2.93, 3.5, 3.97, 3.58, 2.0], "O93–Hf137": [2.47, 2.59, 3.17, 2.38, 2.64, 3.64, 3.35], "O93–H218": [4.09, 3.95, 3.78, 2.61, 1.14, 2.19, 2.55], "Hf131–O198": [2.83, 2.62, 2.29, 2.3, 2.29, 2.34, 2.35], "Hf137–O216": [3.6, 3.72, 3.63, 3.27, 2.61, 3.17, 3.6], "O150–Hf197": [2.73, 2.77, 2.77, 2.64, 3.2, 3.52, 3.06], "Hf153–O198": [2.41, 2.6, 2.95, 2.98, 2.98, 3.0, 2.9], "Hf166–O173": [2.97, 2.92, 2.5, 2.77, 2.48, 2.35, 2.66], "O181–H218": [4.16, 4.28, 4.25, 2.73, 2.59, 0.96, 0.96], "O216–H218": [0.97, 0.97, 0.97, 0.97, 1.29, 3.69, 5.39]}}}, "hydrogen's_vibrations_in_r²SCAN": {"moving_atoms_with_all_others_held": ["H218"], "harmonic_modes_per_cm": {"start": [624, 1113, 3501], "top": [592, 1321, 1630], "end": [245, 727, 3720]}, "note": "The top's unstable mode needs atoms that are held here, so it isn't among these, and the top's zero-point term keeps a mode too many.", "zero_point_energy_to_add_eV": {"barrier": {"H": -0.105, "D": -0.074}, "reverse_barrier": {"H": -0.071, "D": -0.05}, "reaction_energy": {"H": -0.034, "D": -0.024}}}, "rates": {"about": "Estimates as (kT/h) exp(−barrier/kT), with any zero-point term above, and with no entropy or tunnelling. They are for atoms that already lie as at that end, so the supply of a reactant isn't in them. A barrier under 0.15 eV has none, nor has a path with no top between its ends, or an end that is held or that lies over a dip. The isotope ratio is from the harmonic partition functions of the modes above. An error of 0.1 eV is a factor of 18 at 125 °C, and of 6 at 400 °C.", "forward at 125 °C": {"log10_per_second": {"r²SCAN": -5.1, "r²SCAN+rVV10": -5.5, "RPBE": -6.6}, "spread_in_decades": 1.5}, "forward at 400 °C": {"log10_per_second": {"r²SCAN": 2.5, "r²SCAN+rVV10": 2.3, "RPBE": 1.6}, "spread_in_decades": 0.9}, "reverse at 125 °C": {"log10_per_second": {"r²SCAN": -16.3, "r²SCAN+rVV10": -16.8, "RPBE": -16.2}, "spread_in_decades": 0.6}, "reverse at 400 °C": {"log10_per_second": {"r²SCAN": -4.1, "r²SCAN+rVV10": -4.4, "RPBE": -4.1}, "spread_in_decades": 0.3}}, "electrons_in_HSE06": {"gap of Ge, eV": 0.67, "start": {"iao_charges": {"O216": -0.68, "H217": 0.38, "H218": 0.41, "O93": -0.8, "Hf137": 1.54}}, "top": {"iao_charges": {"O216": -0.83, "H217": 0.34, "H218": 0.39, "O93": -0.75, "Hf137": 1.57}}, "end": {"iao_charges": {"O216": -0.75, "H217": 0.39, "H218": 0.37, "O93": -0.81, "Hf137": 1.53}}}, "ends_in_HSE06": {"start": [{"atom": "O216", "bonds_angstrom": {"H218": 0.97, "H217": 0.987, "Hf122": 2.285}, "bond_angles_degrees": [99.5, 106.5, 116.9]}, {"atom": "H217", "bonds_angstrom": {"O216": 0.987}}, {"atom": "H218", "bonds_angstrom": {"O216": 0.97}}, {"atom": "O93", "bonds_angstrom": {"Ge82": 1.728, "Hf214": 2.169, "Hf137": 2.462}, "bond_angles_degrees": [94.5, 106.0, 141.9]}, {"atom": "Hf137", "bonds_angstrom": {"O167": 2.045, "O172": 2.045, "O211": 2.08, "O186": 2.081, "O115": 2.103, "O93": 2.462, "O89": 2.579}}], "end": [{"atom": "O216", "bonds_angstrom": {"H217": 0.962, "Ge81": 1.967, "Hf122": 2.171}, "bond_angles_degrees": [109.4, 109.7, 122.5]}, {"atom": "H217", "bonds_angstrom": {"O216": 0.962}}, {"atom": "H218", "bonds_angstrom": {"O181": 0.955}}, {"atom": "O93", "bonds_angstrom": {"Ge82": 1.719, "Hf214": 2.082}, "bond_angles_degrees": [146.1]}, {"atom": "Hf137", "bonds_angstrom": {"O172": 2.016, "O167": 2.018, "O115": 2.042, "O211": 2.074, "O186": 2.077, "O89": 2.428}}]}, "near_atoms_in_HSE06_angstrom": {"start": {"H218": [-3.03, -0.3, 0.88], "O93": [0.91, -0.87, 0.07], "O216": [-3.24, -1.18, 0.52], "O181": [0.44, 1.93, 0.29], "Ge82": [0.04, -1.15, -1.4], "O211": [-0.4, -0.37, 2.07], "Hf214": [1.37, 0.69, 1.5], "H217": [-2.39, -1.54, 0.17], "O89": [-1.16, -2.34, -0.6], "Hf137": [-0.07, -2.4, 1.73], "H94": [-2.75, 1.67, -0.21], "Hf197": [-1.66, 0.64, 3.27], "O117": [3.12, -0.64, 1.49], "O174": [-2.31, 1.88, 1.76], "Hf203": [-0.74, 3.2, 1.34], "O186": [1.82, -3.13, 1.27], "O98": [3.3, 1.54, -0.1], "Ge83": [-3.21, 1.38, -1.63], "O115": [-1.99, -2.55, 2.57], "Ge81": [-2.32, -3.67, -1.23], "O146": [-3.42, -0.23, 2.94], "O172": [-0.43, -4.39, 1.45], "O167": [0.38, -2.56, 3.72], "Ge76": [1.63, 3.28, -2.86], "O95": [0.04, 4.75, 0.14], "Ge86": [-4.95, -0.4, -1.65], "O92": [-2.98, -4.31, 0.24], "Hf122": [-4.11, -2.17, 2.39], "Hf166": [-1.56, -2.82, 4.62], "Ge75": [-1.08, -5.14, -2.79], "O150": [-3.61, 2.41, 4.05], "O97": [5.57, -0.58, -0.13], "O198": [-3.44, 0.26, 5.82], "Hf131": [-2.92, 3.07, 5.84], "O173": [-2.19, -1.62, 7.3], "Hf153": [-4.23, -1.83, 6.64]}, "top, those over 0.1 Å from the start": {"H218": [0.0, 0.0, 0.0], "O93": [0.75, -0.57, -0.27], "O216": [-1.65, -0.59, 0.84], "Ge82": [0.03, -1.3, -1.74], "O211": [0.23, -0.3, 2.23], "Hf214": [1.67, 0.97, 1.51], "H217": [-2.51, -0.79, 0.48], "O89": [-0.9, -2.58, -0.89], "Hf137": [-0.21, -2.27, 1.74], "H94": [-2.58, 1.71, -0.21], "Hf197": [-1.63, 0.31, 2.89], "O117": [3.23, -0.53, 1.34], "O174": [-2.17, 2.02, 1.94], "Hf203": [-0.63, 3.26, 1.37], "O186": [1.76, -2.95, 1.33], "Ge83": [-3.05, 1.39, -1.62], "O115": [-2.07, -2.3, 2.68], "Ge81": [-2.24, -3.69, -1.37], "O146": [-3.57, -0.13, 2.82], "O172": [-0.42, -4.28, 1.49], "O167": [0.28, -2.54, 3.79], "Ge86": [-4.79, -0.38, -1.56], "O92": [-2.87, -4.33, 0.09], "Hf122": [-4.25, -2.08, 2.59], "Hf166": [-1.63, -2.76, 4.76], "Ge75": [-1.05, -5.19, -2.88], "O150": [-3.71, 2.51, 4.04], "O97": [6.12, -0.58, 0.13], "O198": [-3.44, 0.76, 5.86], "Hf131": [-3.03, 2.98, 5.85], "O173": [-2.31, -1.7, 6.97], "Hf153": [-4.51, -1.94, 6.63]}, "end, those over 0.1 Å from the start": {"H218": [0.56, 2.03, -0.73], "O93": [1.27, -0.42, -0.34], "O216": [-3.31, -1.66, 0.39], "O181": [0.35, 1.98, 0.21], "Ge82": [0.13, -1.09, -1.44], "O211": [-0.24, -0.44, 1.84], "Hf214": [1.54, 0.66, 1.42], "H217": [-2.71, -0.92, 0.46], "O89": [-0.89, -2.27, -0.43], "Hf137": [-0.12, -2.51, 1.86], "Hf197": [-1.52, 0.56, 3.09], "Hf203": [-0.79, 3.33, 1.38], "O98": [3.21, 1.61, -0.07], "Ge81": [-2.54, -3.04, -0.78], "O146": [-3.36, -0.19, 2.86], "O167": [0.37, -2.61, 3.82], "Ge76": [1.56, 3.39, -2.88], "Ge86": [-5.0, -0.31, -1.67], "Hf166": [-1.63, -2.79, 4.76], "Ge75": [-1.3, -4.85, -2.64], "O150": [-3.64, 2.55, 4.01], "O198": [-3.36, 0.68, 5.8], "O173": [-2.2, -1.64, 7.1], "Hf153": [-4.31, -1.93, 6.65]}}, "other_routes_in_r²SCAN": ["Its top lies 0.00 eV over the given one's, and in it O97–H217 also breaks and Ge86–O216 also forms."], "run_times": ["r²SCAN relaxation in our DFT code (215 atoms): 202 s on 16 vCPUs (AMD EPYC).", "r²SCAN single point with a search for lower states in our DFT code, 4 runs (215 to 218 atoms): 204 to 237 s each on 32 vCPUs (AMD EPYC).", "sketches of the reaction's routes from a model of springs: 4 s on 2 vCPUs (AMD EPYC).", "searches for saddles and their ends with a learned potential, and not DFT (218 atoms): 51 s on one shared H100.", "r²SCAN single point in our DFT code, 4 runs (218 atoms): 86 to 123 s each on 16 vCPUs (AMD EPYC, Intel Xeon).", "r²SCAN relaxation of a reaction's end in our DFT code, 10 runs (218 atoms): 186 to 917 s each on 16 vCPUs (AMD EPYC, AMD EPYC 9755, Intel Xeon).", "search of the reaction's routes with the learned potential PET-MAD (218 atoms): 452 s on 16 vCPUs (Intel Xeon).", "r²SCAN elastic band in our DFT code, 2 runs (218 atoms): 4,164 to 6,174 s each on 32 vCPUs (Intel Xeon).", "HSE06 relaxation in our DFT code (215 atoms): 27 s on one H200.", "HSE06 single point with a search for lower states in our DFT code (215 atoms): 64 s on one H200.", "HSE06 relaxation of a reaction's end in our DFT code, 2 runs (218 atoms): 21 to 34 s each on one H100.", "HSE06 elastic band in our DFT code (218 atoms): 296 s on one H100.", "HSE06 single point with a search for lower states in our DFT code, 3 runs (218 atoms): 68 to 69 s each on one H100.", "HISS single point with a search for lower states in our DFT code, 3 runs (218 atoms): 86 to 87 s each on one H100.", "HISS single point with a search for lower states in our DFT code (215 atoms): 97 s on one H200.", "RPBE single point with a search for lower states in our DFT code, 4 runs (215 to 218 atoms): 97 to 189 s each on 32 vCPUs (AMD EPYC, Intel Xeon).", "r²SCAN+rVV10 single point with a search for lower states in our DFT code, 4 runs (215 to 218 atoms): 123 to 372 s each on 32 vCPUs (AMD EPYC, Intel Xeon).", "r²SCAN displacements of hydrogen in our DFT code, 3 runs (218 atoms): 476 to 580 s each on 16 vCPUs (AMD EPYC, Intel Xeon)."]}